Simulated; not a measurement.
{"formula": "WMnFe", "space_group": "Imma", "property": "electric field gradients and quadrupole couplings", "method": {"name": "r²SCAN", "program": "dft", "known_error": "In our tests on 74 crystals, none a known magnet or with a U, 83 quadrupole couplings lay typically 10% from the measured ones, but small ones can be far off, and in four salts with nearly degenerate d orbitals Fe's Mössbauer splittings were mostly 1.6 to 3 times too large."}, "notes": ["The gradients are for atoms at rest. Vzz is the tensor's principal value of largest size. A coupling is the size of eQVzz/h, for the isotope's tabulated quadrupole moment Q (Stone, IAEA, INDC(NDS)-0833, 2021).", "Spin–orbit coupling is left out, which can move the gradients at and beside W. In our tests it moved some heavy elements' by next to nothing, and Bi's in Bi₂Se₃ by over half.", "We haven't compared a gradient at W with measurement, so the known error doesn't cover it.", "The remaining notes are on the crystal's structure and ground state.", "r²SCAN puts the magnetic metals Cr, Fe and Co too low in energy beside many of their compounds, so one that has been made can seem unstable, most of all where that element is among its competing phases.", "A non-collinear magnetic order, of which none was calculated, may be lower.", "r²SCAN can give a metal moments that are too large, or that the real one lacks, and can choose the wrong order."], "caution": "Some of these results are doubtful; see the notes after them.", "values": {"sites": {"W": {"Vzz_1e21_V_per_m2": 1.65, "asymmetry": 0.33}, "Mn": {"Vzz_1e21_V_per_m2": -1.24, "asymmetry": 0.61, "isotope": "55Mn", "quadrupole_coupling_size_MHz": 9.86, "highest_NQR_line_MHz": 2.78}, "Fe": {"Vzz_1e21_V_per_m2": -2.82, "asymmetry": 0.26}}}, "structure": {"cell": {"a": 4.798, "b": 4.728, "c": 6.767}, "sites": [["W", "4e", 0, 0.25, 0.6244], ["Mn", "4c", 0.25, 0.25, 0.25], ["Fe", "4a", 0, 0, 0]], "relaxed_in": "r²SCAN", "starting_structure": "a calculated one from the Alexandria database"}, "ground_state": {"method": "r²SCAN", "program": "dft", "energy_above_hull_meV_per_atom": 142, "magnetic_order": "antiferromagnetic"}, "notes_on_the_results": {"notes": ["By Löwdin's projections, Mn's d orbitals hold 5.84 electrons, and dxy + dx²−y² − (dxz + dyz)/2 − dz² is −0.06, with z along the axis of Vzz. These counts move charge from anions to cations, so they compare only between sites with like neighbours, and to about 0.03 electron. A positive imbalance makes Vzz more positive, but uneven p orbitals, which aren't counted, often outweigh it.", "At W and Fe, a coarser mesh of k-points may change the gradient by up to a quarter, or by 0.04 × 10²¹ V/m² where it is small.", "The gradients are those of the magnetic state, whose order, uneven filling of the orbitals or slight distortion can give a site a gradient or an asymmetry that the structure's symmetry forbids. Where it makes a site's atoms differ, the largest is given. Vzz runs from −1.24 to −0.42 at Mn and from +0.56 to +1.65 at W. An NQR line leaves out the hyperfine field of that order, which would split it.", "The remaining notes are on the crystal's structure and ground state.", "In its magnetic order, a distortion strains the crystal by up to 0.4% and shifts atoms by up to 0.06 Å, which is averaged out in the structure that is given."]}, "run_times": {"this_property": ["r²SCAN single point with electric field gradients, 2 runs (12 atoms, spin-polarised): 3.0 min (1,200 k-points) and 3.5 min (576 k-points) on 16 vCPUs.", "r²SCAN single point (12 atoms, 576 k-points, spin-polarised): 2.0 min on 16 vCPUs (AMD EPYC).", "Together these used 2.3 vCPU-hours."]}}